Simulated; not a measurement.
{"formula": "K2MgMnBr6", "space_group": "P2_1/c", "property": "orbital make-up of the electronic states", "method": {"name": "r²SCAN+U+rVV10 (U = 1.7 eV on Mn), with Löwdin's projections of the states", "program": "our DFT code", "known_error": "In our tests on eleven compounds of Cr to Ni, VASP's U, which acts on other orbitals than our DFT code's, gave the d states 1 to 9 points more of the valence edge, in one made the lowest empty state another band's, and moved the d states' centre up by up to 0.4 eV and the anion's p down by up to 0.6 in the five where those were compared, while another choice of orbitals often changes a share by 10 to 60% of itself."}, "notes": ["Our DFT code projects the states on free atoms' orbitals, made orthogonal by Löwdin's method, and our own script averages over energy, so counts and shares are approximate.", "A shell's centre is the mean energy of the middle 80% of its filled states, over all its element's atoms, and its marks are the means around their 10% and 90% points. Its count includes its share of the bonds, so a formally empty shell has one too.", "Energies are from the valence-band top, and states are counted down to −12 eV, or −17 for K 3p and Br 4p. A shell may have gaps between its marks, so its centre is a mean and needn't be a level. Weight in a distant band can pull a mark far out, and the centre too.", "The U lowers the filled states of the shell that it acts on and raises the empty ones, so these figures depend on its size.", "The shares of the highest filled and the lowest empty state are means over any states that are degenerate with them. Those within 0.3 eV can differ, since a flatter band nearby can outweigh that state.", "These states are calculated without spin–orbit coupling, which would split Br 4p.", "The remaining notes are on the crystal's structure and ground state.", "In our tests on five chlorides and bromides, the gap in r²SCAN with a U was up to 1.5 eV too narrow.", "r²SCAN+U+rVV10 can choose the wrong magnetic order, or give one to a crystal that really has none."], "caution": "Some of these results are doubtful; see the notes after them.", "structure": {"cell": {"a": 7.238, "b": 7.509, "c": 12.698, "beta": 124.73}, "sites": [["K", "4e", 0.2736, 0.0709, 0.75], ["Mg", "2a", 0, 0, 0], ["Mn", "2d", 0.5, 0, 0.5], ["Br", "4e", 0.1666, 0.0079, 0.2491], ["Br", "4e", 0.2367, 0.7009, 0.0402], ["Br", "4e", 0.3422, 0.1993, 0.0404]], "relaxed_in": "r²SCAN+U+rVV10 (U = 1.7 eV on Mn)", "starting_structure": "a calculated one from the Alexandria database"}, "values": {"filled_shells": {"K 3p": {"electrons_per_atom": 6.0, "centre_eV": -11.86, "lower_mark_eV": -11.9, "upper_mark_eV": -11.8}, "Mn 3d": {"electrons_per_atom": 5.2, "centre_eV": -3.01, "lower_mark_eV": -3.8, "upper_mark_eV": -0.9}, "Br 4p": {"electrons_per_atom": 5.7, "centre_eV": -1.43, "lower_mark_eV": -3.2, "upper_mark_eV": -0.4}}, "shares_within_0.3_eV_of_the_valence_band_top_percent": {"Br 4p": 82, "Mn 3d": 16, "the rest": 2}, "shares_within_0.3_eV_of_the_conduction_band_bottom_percent": {"Mn 3d": 22, "Br 4p": 9, "the rest": 70}, "shares_of_the_highest_filled_state_percent": {"Br 4p": 79, "Mn 3d": 20, "the rest": 1}, "shares_of_the_lowest_empty_state_percent": {"Br 4p": 8, "Mn 3d": 2, "the rest": 90}}, "ground_state": {"method": "r²SCAN+U+rVV10", "program": "our DFT code", "energy_above_hull_meV_per_atom": 26, "magnetic_order": "antiferromagnetic"}, "notes_on_the_results": {"notes": ["The highest energy at which K 3p holds most of the states is −11.76 eV, and the next band begins 7.30 eV above that.", "The rest of the states lies in shells that aren't named, such as most elements' outer s, or in no orbital, as between the atoms. At the conduction-band bottom it is so large that the named shells are a poor description. Most metals' empty p shells aren't projected on, so their neighbours' counts and shares take in part of that weight."]}, "run_times": {"this_property": ["Our DFT code, r²SCAN+U+rVV10 single point with density of states (20 atoms, 48 k-points, 384-point k-mesh for the density of states, spin-polarised): 10 min on 16 vCPUs (Intel Xeon)."]}}